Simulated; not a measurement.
{"formula": "K2TiCl4F", "space_group": "P4/mmm", "property": "magnetic ordering temperature, exchange couplings and magnons", "method": {"name": "r²SCAN+U+rVV10 (U = 1.4 eV on Ti) fit to collinear orders' energies, with a classical Monte Carlo", "program": "The DFT code and UppASD 6.0.2", "known_error": "On oxides and fluorides with a U it was mostly too low, and came within a quarter of the measured ordering temperature for 7 of 9 in our first test but only 1 of 11 in a second, where it gave 0.1 to 2 times the measured one, and it was far too high for a ferromagnetic iodide."}, "notes": ["The couplings are from the energies of collinear orders, with the relaxed crystal held. 12 runs were made, in cells of up to 32 atoms. The k-meshes have 16 to 36 points.", "The magnons are from linear spin-wave theory without anisotropy.", "The Curie–Weiss temperature is much rougher than an ordering temperature, and can have the wrong sign where couplings compete.", "A coupling's neighbours are the number of such pairs that an atom of its first site has, on average.", "With the same couplings, quantum spins S would have mean-field and Curie–Weiss temperatures (S + 1)/S times as large as these classical ones.", "With a U the couplings and magnons may still be too strong. Classical spins order too low, which can hide that in the temperature.", "The remaining notes are on the crystal's structure and ground state.", "In our tests on five chlorides and bromides, the gap in r²SCAN with a U was up to 1.5 eV too narrow. We have tested no fluoride, whose gap may be several eV too narrow.", "r²SCAN+U+rVV10 can choose the wrong magnetic order, or give one to a crystal that really has none.", "A U can give moments to a compound with one d electron that really has none, as it does the metal SrVO₃, and VO₂, whose ions really pair."], "structure": {"cell": {"a": 7.214, "c": 3.939}, "sites": [["K", "2e", 0, 0.5, 0.5], ["Ti", "1a", 0, 0, 0], ["Cl", "4j", 0.2382, 0.2382, 0], ["F", "1b", 0, 0, 0.5]], "relaxed_in": "r²SCAN+U+rVV10 (U = 1.4 eV on Ti)", "starting_structure": "a calculated one, made by putting other elements into a structure from the Materials Project or the Crystallography Open Database and relaxing it with the learned potential PET-OMat"}, "values": {"neel_temperature_K": 2.5, "mean_field_temperature_K": 3.6, "curie_weiss_temperature_K": -3.6, "model_keeps_the_order": true, "magnon_bandwidth_meV": 1.8, "fastest_magnon_speed_km_per_s": 1.3, "slowest_magnon_speed_km_per_s": 0.5, "mean_spins_with_what_they_induce_μB": {"Ti": 1.0}, "chief_couplings": [{"pair": "Ti–Ti", "distance_Å": 3.94, "neighbours": 2, "spins": "opposed", "J_meV": -0.1}, {"pair": "Ti–Ti", "distance_Å": 7.21, "neighbours": 4, "spins": "opposed", "J_meV": -0.18}]}, "ground_state": {"method": "r²SCAN+U+rVV10", "program": "dft", "energy_above_hull_meV_per_atom": 0, "magnetic_order": "antiferromagnetic"}, "notes_on_the_results": {"notes": ["They are fitted to E = −Σ J e·e over pairs of unit vectors, so a positive J favours parallel spins. There are 3 couplings, out to 7.9 Å, which take in those of longer bonds. Of the couplings, 1 is too small to tell from none, and taken as none. The fit misses the energies by 0.01 meV per spin, where those energies span 0.92 meV per spin.", "All of one atom's couplings add up to: Ti +0.92 meV. In such a sum each counts as positive where it favours this order. In the model, parallel spins lie 0.92 meV per spin above this order, with the structure held.", "In the model this order is stable against every small turn, so no spiral, canting or other order lies lower."]}, "run_times": {"this_property": ["r²SCAN+U+rVV10 single point, 8 runs (16 atoms, spin-polarised): from 10 s (3×3×3 k-mesh) to 14 s (36 k-points) on 4 vCPUs (AMD EPYC), summing to 91 s.", "r²SCAN+U+rVV10 single point, 4 runs (32 atoms, 16 k-points, spin-polarised): 9 to 27 s each on 16 vCPUs, summing to 67 s.", "UppASD, classical Heisenberg Monte Carlo temperature scan with the model's ground state and spin waves (2 spins and 6 couplings per cell, supercells of some thousands of spins): 22 s on 16 vCPUs (AMD EPYC).", "Together these used 30 vCPU-minutes."]}}